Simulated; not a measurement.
{"conductor": "Al3Ti (D022)", "space_group": "I4/mmm (139)", "shape": "a free-standing wire along [001]", "atoms_in_the_bare_cut's_repeat": "Al18Ti6", "nominal_diameter_nm_at_r²SCAN's_lattice": 0.75, "series": ["The wires of Al3Ti (D022) along [001]", "Conductors' bare wires of about 0.8 nm in diameter"], "about": "The ballistic conductance counts the channels that are open along the current, with the atoms at rest. It's the most that this perfect periodic structure could pass, with ideal contacts, and isn't a resistivity: a real line conducts far less once it's longer than a mean free path, and roughness can scatter its surface's states most.", "method": "Plane-wave PAW DFT in VASP, in r²SCAN, PBEsol and RPBE, at 450 eV, with the datasets Al and Ti_pv, about 11 Å of vacuum and no dipole correction. The structure is r²SCAN's, and in PBEsol and RPBE it's scaled evenly to that method's own bulk volume, without being relaxed again. The self-consistent run, which gives the work function, has a Gaussian smearing of 0.06 eV, and k-points that span 60 Å or more. In its fixed potential we took the bands and their slopes at 24 k-points in r²SCAN, on a mesh that is 3 times as fine near the Fermi level. Our own script then continued each level linearly across its cell of that mesh, found the chemical potential at 300 K, and averaged the number of open channels over the electrons' energies. The bulk's values are calculated likewise, along the same direction. The nominal diameter and cross-section are those of a cylinder that holds the conductor's atoms at the bulk's mean volume for an atom. The excess energy is at 0 K, over as much of the bulk crystal as its atoms make. 1 fΩ m² is 10⁻¹⁵ Ω m², and one quantum is 77.5 µS.", "structure_found_by": "Of the round cuts of about this diameter through the crystal, we took the one that breaks the fewest bonds for its girth and keeps near the formula, by a count of bonds and not by DFT. It keeps r²SCAN's bulk lattice along its axis, in the shortest repeat. PBEsol relaxed all its atoms, both as cut and from a shaken start with no symmetry. The shaken one ended 0.355 eV lower, and r²SCAN then relaxed that. Longer repeats and other packings weren't searched, so it needn't be the lowest form, and a real wire might reconstruct or break up. r²SCAN's relaxation has 0.1 eV of smearing, and k-points that span 80 Å or more. With those it also tried a start with parallel moments and one with mixed signs. The cell is 0.232 eV lower with moments, so it was relaxed again with them, and the other methods start from those. Each method's final run also started from larger moments, whose state is taken, with no further relaxation, if it's over 3 meV lower. r²SCAN was also searched again with its final run's settings, from parallel and mixed moments, and the lowest settled state is taken if it's over 3 meV lower, in that method alone and with no further relaxation. Another magnetic order may be lower still.", "tests": "Our sums gave free electrons' exact conductance within 1% in one, two and three dimensions, but they can miscount at a node or a small gap, usually upwards, unless the mesh there is very fine. Several metals' bulk conductances are within about 1% of those that a second code, our DFT code, gave by another method, and CoSi's and CuAl2's within 3%. A finer mesh moved most tested bulks' by at most about 1%. In six wires, of Cu, Ru, Mo, NiAl, CoSi and NbAs, a cutoff of 600 eV, 5 Å more vacuum or denser k-points in the self-consistent run moved r²SCAN's conductance by at most 1.3%, its excess energy by 0.2% and its work function by 0.09 eV (2%). Two other settings matter more. ", "lab_check": "The conductance hasn't been checked against measurements. The work functions missed our check, on 24 clean faces of ten elements, in films of 1.5 nm or more, against Derry, Kern and Worth's recommended values (as arXiv:1902.07811 quotes them). On average r²SCAN's were 0.28 eV (5.9%) off, PBEsol's 0.20 eV (4.2%) and RPBE's 0.41 eV (8.7%), mostly too low, where our mark was 5%. Their changes between faces were 38 to 43% off, against a mark of 35%, though about 89% had the right sign.", "doubts": ["Some of these results are doubtful; see the notes after them."], "results": {"r²SCAN": {"ballistic_conductance_along": {"[001]": {"in_quanta_of_2e2_over_h": 0.162, "per_area_of_the_cross_section_per_fOhm_m2": 0.0287, "the_bulk's_per_fOhm_m2": 0.5, "over_the_bulk's": 0.0573, "quanta_with_the_chemical_potential_shifted_by_eV": {"-0.2": 0.928, "-0.1": 0.711, "+0.1": 0.73, "+0.2": 1.08}, "conductivity_over_the_bulk's_if_all_states_had_one_lifetime": 0.014}}, "gap_eV": 0.11, "density_of_states_at_the_chemical_potential_per_eV_and_atom_of_the_conductor": 0.115, "the_bulk's_density_of_states": 0.395, "work_function_eV": 3.85, "excess_energy_eV_per_atom": 1.013, "excess_energy_per_nominal_surface_J_m2": 1.94, "moments_in_the_atoms'_spheres_muB": {"least": -1.59, "most": 1.48, "sum": 2.89}}, "PBEsol": {"lengths_scaled_by": 0.999, "ballistic_conductance_along": {"[001]": {"in_quanta_of_2e2_over_h": 1.34, "per_area_of_the_cross_section_per_fOhm_m2": 0.237, "the_bulk's_per_fOhm_m2": 0.501, "over_the_bulk's": 0.473, "quanta_with_the_chemical_potential_shifted_by_eV": {"-0.2": 1.01, "-0.1": 1.01, "+0.1": 1.65, "+0.2": 1.51}, "percent_in_the_up_spin": 13, "conductivity_over_the_bulk's_if_all_states_had_one_lifetime": 0.163}}, "density_of_states_at_the_chemical_potential_per_eV_and_atom_of_the_conductor": 0.564, "the_bulk's_density_of_states": 0.424, "work_function_eV": 3.86, "excess_energy_eV_per_atom": 1.069, "excess_energy_per_nominal_surface_J_m2": 2.05, "moments_in_the_atoms'_spheres_muB": {"least": -0.99, "most": 0.96, "sum": 1.46}}, "RPBE": {"lengths_scaled_by": 1.0133, "ballistic_conductance_along": {"[001]": {"in_quanta_of_2e2_over_h": 1.0, "per_area_of_the_cross_section_per_fOhm_m2": 0.172, "the_bulk's_per_fOhm_m2": 0.489, "over_the_bulk's": 0.353, "quanta_with_the_chemical_potential_shifted_by_eV": {"-0.2": 0.752, "-0.1": 0.625, "+0.1": 1.58, "+0.2": 1.15}, "percent_in_the_up_spin": 29, "conductivity_over_the_bulk's_if_all_states_had_one_lifetime": 0.168}}, "density_of_states_at_the_chemical_potential_per_eV_and_atom_of_the_conductor": 0.535, "the_bulk's_density_of_states": 0.438, "work_function_eV": 3.74, "excess_energy_eV_per_atom": 0.901, "excess_energy_per_nominal_surface_J_m2": 1.68, "moments_in_the_atoms'_spheres_muB": {"least": -1.24, "most": 1.18, "sum": 1.87}}}, "agreement_on_the_conductance_per_area": {"[001]": {"range_across_methods_as_percent_of_their_mean": 143, "it_is": "below the bulk's in every method"}}, "inside_the_wire": {"about": "In r²SCAN.", "a_bond_joins_atoms_of_the_ideal_cut_within_A": 3.24, "percent_of_the_bulk's_bonds_lost": 36, "mean_change_in_a_bond's_length_percent": 6.7, "widest_distance_across_between_nuclei_A": 7.2, "percent_of_atoms_that_lost_a_bond": 100}, "structure_in_r²SCAN": {"repeat_A": [[8.5557, 0.0, 0.0]], "currents'_directions": {"[001]": [1.0, 0.0, 0.0]}, "atoms_A": [["Ti", -0.15, 5.082, 6.4], ["Al", 4.086, 5.414, 5.583], ["Al", 1.97, 2.337, 5.165], ["Al", 6.217, 4.196, 7.866], ["Al", 6.865, 6.577, 8.914], ["Al", 2.25, 4.233, 7.294], ["Ti", 4.014, 3.027, 9.067], ["Al", 0.32, 3.377, 8.952], ["Al", 2.031, 6.782, 6.458], ["Al", 6.298, 4.125, 5.01], ["Al", 6.195, 6.551, 6.475], ["Al", 1.814, 5.092, 4.435], ["Ti", 4.045, 6.048, 8.216], ["Al", 0.969, 6.274, 8.711], ["Ti", 3.979, 3.463, 3.782], ["Al", -0.044, 3.429, 3.957], ["Ti", -0.395, 2.427, 6.502], ["Al", 4.364, 2.653, 6.383], ["Ti", -0.39, 5.129, 10.799], ["Al", 5.27, 5.091, 10.437], ["Al", 2.037, 1.629, 7.723], ["Al", 2.412, 4.81, 10.218], ["Al", 6.129, 1.524, 8.111], ["Al", 6.597, 2.928, 10.286]], "their_moments_muB": [0.66, 0.0, 0.0, -0.02, -0.02, 0.0, 0.56, -0.01, -0.02, 0.0, -0.01, 0.0, 0.73, -0.02, -1.6, -0.02, 1.05, 0.0, 1.46, 0.01, 0.0, -0.01, 0.0, -0.02]}, "notes_on_the_results": {"doubts": ["An atom moved by 1.7 Å from the ideal cut, so this has partly rebuilt itself, and may no longer have the named faces or the crystal's packing.", "It has moments in r²SCAN, unlike the bulk in these runs. r²SCAN tends to overestimate a metal's moments, so they may be too large or spurious.", "In r²SCAN it has a gap, so only thermal carriers conduct, and their number is very unsure, as these functionals usually underestimate gaps. The work function is then counted from within that gap.", "In RPBE the conductance changes by over half within 0.1 eV of the chemical potential, so a small error in the levels would move it much."]}, "run_times": ["r²SCAN relaxation of a bulk crystal, in VASP, 2 runs (4 atoms): 65 to 144 s each on 16 vCPUs (AMD EPYC).", "r²SCAN bands of a bulk crystal, in VASP (4 atoms): 1,360 s on 32 vCPUs (Intel Xeon).", "PBEsol relaxation of a bulk crystal, in VASP, 2 runs (4 atoms): 24 to 29 s each on 16 vCPUs (AMD EPYC, Intel Xeon).", "PBEsol bands of a bulk crystal, in VASP (4 atoms): 480 s on 32 vCPUs (AMD EPYC).", "RPBE relaxation of a bulk crystal, in VASP, 2 runs (4 atoms): 26 to 50 s each on 16 vCPUs (AMD EPYC).", "RPBE bands of a bulk crystal, in VASP (4 atoms): 1,020 s on 32 vCPUs (AMD EPYC).", "PBEsol relaxation of a wire, in VASP, 2 runs (24 atoms): 200 to 529 s each on 32 vCPUs (AMD EPYC).", "r²SCAN relaxation of a wire, in VASP, which ended unfinished, 9 runs (24 atoms): 844 to 4,631 s each on 32 vCPUs (AMD EPYC, Intel Xeon).", "r²SCAN relaxation of a wire, in VASP, 2 runs (24 atoms): 866 to 2,606 s each on 32 vCPUs (Intel Xeon).", "r²SCAN single point of a wire, in VASP, 5 runs (24 atoms): 342 to 1,948 s each on 32 vCPUs (AMD EPYC, Intel Xeon).", "r²SCAN bands of a wire, in VASP (24 atoms): 1,516 s on 32 vCPUs (AMD EPYC).", "r²SCAN single point of a bulk crystal, in VASP (4 atoms): 152 s on 16 vCPUs (AMD EPYC).", "PBEsol bands of a wire, in VASP (24 atoms): 858 s on 32 vCPUs (Intel Xeon).", "PBEsol single point of a wire, in VASP (24 atoms): 325 s on 32 vCPUs (AMD EPYC).", "PBEsol single point of a bulk crystal, in VASP (4 atoms): 36 s on 16 vCPUs (Intel Xeon).", "RPBE bands of a wire, in VASP (24 atoms): 1,017 s on 32 vCPUs (Intel Xeon).", "RPBE single point of a wire, in VASP (24 atoms): 177 s on 32 vCPUs (Intel Xeon).", "RPBE single point of a bulk crystal, in VASP (4 atoms): 35 s on 16 vCPUs (AMD EPYC)."]}